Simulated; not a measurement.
{"formula": "Mg2Ga2Te2S3", "space_group": "P-3m1", "property": "quasiparticle band gap", "method": {"name": "G₀W₀ from r²SCAN, without phonons or spin–orbit coupling, but for the values that name the coupling", "program": "dft", "known_error": "In our tests on 16 semiconductors with heavy atoms, none an oxide, G₀W₀ from r²SCAN missed the measured band gap by 0.2 eV on average without spin–orbit coupling, and by 0.13 with it."}, "notes": ["For the gap with spin–orbit coupling, each band edge is moved as the coupling moves it in r²SCAN.", "The DFT code gives the quasiparticle levels, and our own scripts extrapolate them in plane waves and k-points and interpolate them onto a denser mesh of k-points."], "values": {"band_gap_eV": 2.5, "gap_type": "indirect", "valence_top_at": "Γ", "conduction_bottom_at": "M", "least_direct_gap_eV": 3.32, "least_direct_gap_at": "Γ", "numerical_error_eV": 0.06, "quasiparticle_weight_at_valence_top": 0.78, "quasiparticle_weight_at_conduction_bottom": 0.8, "gap_between_the_same_states_in_r²SCAN_eV": 1.63, "gap_between_the_same_states_with_bare_exchange_eV": 6.9, "band_gap_with_spin_orbit_eV": 2.24, "least_direct_gap_with_spin_orbit_eV": 3.07}, "structure": {"cell": {"a": 3.939, "c": 16.008}, "sites": [["Mg", "2d", "1/3", "2/3", 0.0922], ["Ga", "2d", "1/3", "2/3", 0.6932], ["Te", "2d", "1/3", "2/3", 0.3878], ["S", "1a", 0, 0, 0], ["S", "2d", "1/3", "2/3", 0.83]], "relaxed_in": "r²SCAN+rVV10", "starting_structure": "a calculated one, made by putting other elements into a structure from the Materials Project or the Crystallography Open Database and relaxing it with the learned potential PET-OMat"}, "ground_state": {"method": "r²SCAN+rVV10", "program": "dft", "energy_above_hull_meV_per_atom": 22, "band_gap_eV": 1.59, "band_gap_with_spin_orbit_eV": 1.34, "magnetic_order": "none"}, "notes_on_the_results": {"notes": ["G₀W₀ starts from r²SCAN without rVV10, whose gap on this structure is 1.63 eV.", "On 36 k-points, with the screening and the empty bands cut off at 100 eV, G₀W₀'s gap is an unconverged 2.39 eV. Extrapolating the mesh, from 16 and 36 points, changes that by +0.02 eV. Extrapolating the basis, by runs with harder PAW files and cutoffs of up to 260 eV on a coarser mesh, and by a remainder that is fitted to higher cutoffs in small cells, changes it by +0.09 eV. The numerical error is about ±0.06 eV, mostly from the basis."]}, "run_times": {"this_property": ["G₀W₀@r²SCAN quasiparticle energies with their ground state, 5 runs (9 atoms): from 13 s (4 k-points, 536 bands, 100 eV screening cutoff) to 37 s (4 k-points, 1,091 bands, 165 eV screening cutoff) on 4 vCPUs (AMD EPYC), summing to 2.1 min.", "G₀W₀@r²SCAN quasiparticle energies with their ground state (9 atoms, 4 k-points, 2,104 bands, 260 eV screening cutoff): 31 s on 16 vCPUs (AMD EPYC).", "r²SCAN+rVV10 single point with band energies (9 atoms, 72 k-points, bands at 7 k-points): 4 s on 4 vCPUs (Intel Xeon 6975P-C).", "r²SCAN single point, 2 runs (9 atoms): 10 s (72 k-points) and 11 s (225 k-points) on 4 vCPUs (Intel Xeon).", "r²SCAN single point with band energies (9 atoms, 72 k-points, bands at 56 k-points): 3 s on one H100 GPU.", "r²SCAN single point with band energies (9 atoms, 72 k-points, bands at 9 k-points): 7 s on 4 vCPUs (Intel Xeon Platinum 8488C).", "r²SCAN+SOC single point with band energies (9 atoms, 72 k-points, with a search for the band edges over many further k-points): 8 s on 16 vCPUs (AMD EPYC).", "Together these used 21 vCPU-minutes and 3 s of an H100."]}}